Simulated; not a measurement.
{"formula": "Ni2Ge", "space_group": "P6_3/mmc", "property": "core-level shift in X-ray photoemission", "of": {"line": "Ni 2p", "reference": "NiAl, in space group 221"}, "method": {"name": "r²SCAN without spin–orbit coupling, with a core electron lifted to the Fermi level on one atom in a supercell of 48 atoms, and the valence electrons relaxed (ΔSCF). Our own script subtracts the reference crystal's result", "program": "VASP 6.6.1", "known_error": "In our tests on 43 lines of metals it missed the measured shifts by 0.3 eV on average, and Pd's and Pt's in intermetallics were about 0.6 too high."}, "notes": ["The sites of Ni are numbered as the structure lists them, and a value without a site is the mean over its atoms.", "A positive shift is a higher binding energy than the reference's. The initial-state part is from the level's depth in the ground state, and the screening part is positive where the hole is screened less well than in the reference. Satellites, vibrations and surfaces are left out.", "The level's depth is from the crystal's own cell, and the screening part from two runs of the supercell with the same settings, with the hole and without. There the hole's atom is a species of its own, and the others may have softer PAW files.", "The reference was calculated at its measured structure.", "The remaining notes are on the crystal's structure and ground state.", "A real form can lie above another if it is made at high pressure or temperature. DFT can also misrank two forms, as r²SCAN puts rutile above anatase, and hcp Co above bcc."], "caution": "The crystal's structure or ground state is in some doubt; see the notes after the results.", "structure": {"cell": {"a": 3.979, "c": 5.034}, "sites": [["Ni", "2a", 0, 0, 0], ["Ni", "2c", "1/3", "2/3", 0.25], ["Ge", "2d", "1/3", "2/3", 0.75]], "relaxed_in": "r²SCAN", "starting_structure": "a calculated one from the Materials Project"}, "values": {"binding_energy_from_the_fermi_level_eV": 852.48, "binding_energy_shift_eV": -0.32, "initial_state_part_eV": -0.17, "screening_part_eV": -0.15, "binding_energy_from_the_fermi_level_by_site_eV": {"Ni1": 852.22, "Ni2": 852.74}, "binding_energy_shift_by_site_eV": {"Ni1": -0.58, "Ni2": -0.06}, "initial_state_part_by_site_eV": {"Ni1": -0.31, "Ni2": -0.03}, "screening_part_by_site_eV": {"Ni1": -0.27, "Ni2": -0.03}, "counted_from": "the Fermi level", "reference_counted_from": "the Fermi level"}, "ground_state": {"method": "r²SCAN", "program": "our DFT code", "energy_above_hull_meV_per_atom": 33, "magnetic_order": "none"}, "notes_on_the_results": {"notes": ["The remaining notes are on the crystal's structure and ground state.", "Another structure of this formula, one from the Materials Project in space group Pnma, lies 30 meV per atom below the crystal."]}, "run_times": {"this_property": ["VASP, r²SCAN ground state with its core levels, 2 runs: 33 s (2 atoms, 8,788 k-points) and 59 s (6 atoms, 1,470 k-points) on 16 vCPUs (Intel Xeon).", "VASP, r²SCAN ΔSCF core-level binding energy from a ground state and a core-hole run, 3 runs: from 3.7 min (32 atoms, 4×4×4 k-mesh) to 15 min (48 atoms, 48 k-points) on 16 vCPUs, summing to 26 min.", "Together these used 7.4 vCPU-hours.", "Its runs, timed or not, include those on its reference."]}}